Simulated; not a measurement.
{"material": "I4₁/amd Mo₂N(001) on C2/m CuAl(001)", "family": "joints between two conductors", "design": {"substrate": "CuAl", "film": "Mo2N", "fit": 1}, "method": "One abrupt interface between two stoichiometric slabs in vacuum, at 0 K, with the film strained to the substrate. Indices are on the axes of each space group's standard setting. Each crystal was relaxed beforehand in r²SCAN+rVV10 in VASP. The learned potential PET-MAD ranked its faces and endings, and with D3 chose the arrangement, and but for magnetic metals and some other magnets set the film's thinning and inner displacements and each slab's far face, which DFT holds as they are. r²SCAN+rVV10 in our DFT code (PAW, 480 eV, dipole correction) relaxed up to 6 Å on each side of the interface, and the same atoms of each slab alone, for up to three pairs of endings. The values are those of the pair with the highest work of separation less the cost of its two cuts, which is the potential's less what the bare slabs gain in DFT.", "check_against_measurements": {"summary": "The works were compared with published values for 30 pairs. The 6 pairs of solid elements, whose values rest on estimated surface energies, were 0.27 J/m² off (root mean square), but the 24 of a metal on a carbide, nitride or boride, mostly measured as liquid drops and then raised by 28% (the median by which the solid metals' calculated surface energies exceed their liquids' measured surface tensions), were 1.3 J/m² too high on average, and their differences hardly beat predicting none (1.15 against 1.26 J/m²). The work functions of 41 faces, nearly all of elements, were 0.31 eV off, and 0.11 eV too low on average. Works between other compounds, and the distance, are unchecked. About a fifth of the library was added after this comparison: most of its magnets, ordered alloys and semimetals, every crystal of over 24 atoms, and those with Pr, Nd or a noble gas.", "properties": {"work of separation": {"bar": "missed, with an error in a change of 1.18 J/m², against a bar of 0.45 and 1.44 for predicting no change", "least_change_taken_as_resolved": "1.45 J/m²"}, "contact potential": {"bar": "missed, with an error in a change of 0.41 eV, against a bar of 0.30 and 0.82 for predicting no change", "least_change_taken_as_resolved": "0.45 eV"}}}, "warnings": ["Nothing tests how far the two crystals would react in time, or whether this interface could be grown. Other faces, endings or oxygen contents can give very different values."], "caution": "Some of these results are doubtful; see the notes after them.", "substrate": {"formula": "CuAl", "space_group": "C2/m", "lattice_lengths_A": [11.932, 4.062, 6.834], "face": "(001)", "cells_in_the_ending": 1, "outer_planes_before_relaxing": "Cu₂, Al₂ at 1.4 Å, Al at 1.7 Å, Cu₂ at 3.0 Å", "on_the_relaxed_bare_face": "each element's outermost atom lies at a depth of 0.0 Å for Cu and 1.1 Å for Al", "bare_work_function_eV": 4.47}, "film": {"formula": "Mo2N", "space_group": "I4_1/amd", "lattice_lengths_A": [4.255, 4.255, 7.913], "face": "(001)", "cells_in_the_ending": 1, "outer_planes_before_relaxing": "Mo₂N, Mo₂N at 2.1 Å", "on_the_relaxed_bare_face": "each element's outermost atom lies at a depth of 0.0 Å for N and 0.3 Å for Mo", "note": "The lattice lengths are the unstrained crystal's, and the bare levels the strained film's.", "bare_work_function_eV": 3.75}, "fit": "4 cells of Mo₂N(001) on 3 of CuAl(001), with [010] along [1-30], in 72.7 Å² and 162 atoms; the film is strained by +1.2% and −0.9% in the plane and −0.1% along its normal", "values": {"work_of_separation_J_per_m2": 2.76, "shortest_distance_across_A": 1.97, "contact_potential_eV": -0.72}, "standard_errors": {"work_of_separation_J_per_m2": 0.03, "contact_potential_eV": 0.23, "shortest_distance_across_A": 0.01}, "definitions": {"work_of_separation_J_per_m2": "The energy to part the interface into two relaxed slabs, with the film still strained.", "shortest_distance_across_A": "The shortest distance between an atom of the substrate and one of the film.", "contact_potential_eV": "The film's work function less the substrate's, on the bare faces that join.", "standard_errors": "Rough allowances for tied endings, a field in a slab, charge in r²SCAN's bands or a semimetal's gap on the k-mesh. They aren't statistical, and leave out the method's own error."}, "search": ["the learned potential PET-MAD, with D3's dispersion, relaxed 30 placings of 3 pairs of endings, and has a work of separation of 3.13 J/m² for this one", "CuAl ends, before relaxing and in one cell of its face, in Cu₂, Al₂ at 1.4 Å, Al at 1.7 Å, Cu₂ at 3.0 Å", "Mo₂N ends, before relaxing and in one cell of its face, in Mo₂N, Mo₂N at 2.1 Å"], "other_endings": ["in the same DFT with CuAl ending in CuAl₂, Cu₂ at 1.3 Å, Al₂ at 2.7 Å, which ranks 0.06 J/m² behind: contact potential −0.26 eV and work of separation 2.71 J/m², with a bare work function of 4.01 eV for CuAl and N–Al nearest across (its joined cell's furthest atom, of Cu, moved 0.41 Å)", "in the same DFT with CuAl ending in Cu₂, CuAl₂ at 1.3 Å, Cu₂ at 2.7 Å, which ranks 0.31 J/m² behind: contact potential −1.06 eV and work of separation 2.57 J/m², with a bare work function of 4.81 eV for CuAl and N–Cu nearest across (its joined cell's furthest atom, of Cu, moved 0.37 Å)", "another pair of endings ties with the first, in this ranking or in the potential's alone, so its values could have come first"], "bonding": "shortest distance across 1.97 Å (N–Al, the film's atom first); contacts within 1.17 times their covalent radii and 0.7 Å of both atoms' shortest: N–Al 1.4 per nm² at 1.97 Å, N–Cu 4.1 per nm² at 2.04–2.18 Å, Mo–Cu 19.3 per nm² at 2.54–3.21 Å, Mo–Al 11.0 per nm² at 2.77–3.18 Å", "structure": {"cell_A": [[6.093, 5.966, 0.0], [-6.093, 5.966, 0.0], [0.0, 0.0, 40.32]], "symbols": "Al Cu Al Cu Cu Al Al Al Cu Cu Al Cu Al Cu Cu Al Al Al Cu Cu Al Cu Al Cu Cu Al Al Al Cu Cu Al Cu Al Cu Cu Al Al Al Cu Cu Al Cu Al Cu Cu Al Al Al Cu Cu Al Cu Al Cu Cu Al Al Al Cu Cu Al Cu Al Cu Cu Al Al Al Cu Cu Al Cu Al Cu Cu Al Al Al Cu Cu Al Cu Al Cu Cu Al Al Al Cu Cu Mo N Mo Mo N Mo Mo N Mo Mo N Mo Mo N Mo Mo N Mo Mo N Mo Mo N Mo Mo N Mo Mo N Mo Mo N Mo Mo N Mo Mo N Mo Mo N Mo Mo N Mo Mo N Mo Mo N Mo Mo N Mo Mo N Mo Mo N Mo Mo N Mo Mo N Mo Mo N Mo Mo N Mo", "substrate_atoms": 90, "positions_from_the_learned_potential_A": [[-0.01, 7.65, 6.65], [2.02, 6.26, 6.66], [-4.07, 4.88, 6.8], [2.03, 8.46, 7.81], [-0.0, 10.0, 7.85], [2.03, 6.15, 9.15], [-0.0, 8.17, 9.39], [-4.07, 4.18, 9.64], [-0.0, 6.29, 10.85], [2.03, 7.9, 10.89], [-0.0, 11.54, 12.14], [-4.06, 4.13, 12.17], [0.0, 8.65, 12.19], [0.0, 6.32, 13.45], [2.03, 7.95, 13.51], [-4.06, 4.07, 14.76], [2.03, 6.08, 14.97], [-0.0, 8.09, 15.19], [-0.0, 10.17, 16.43], [-4.06, 5.84, 16.5], [2.04, 9.43, 17.51], [0.03, 7.96, 17.81], [2.02, 6.48, 17.86], [-0.03, 10.13, 18.99], [-4.08, 5.58, 19.08], [-0.09, 7.32, 21.66], [1.63, 8.55, 19.91], [2.12, 5.94, 20.66], [2.54, 7.67, 22.09], [0.19, 9.77, 21.6], [-4.07, 7.65, 6.65], [-2.04, 6.26, 6.66], [4.06, 4.88, 6.8], [-2.04, 8.46, 7.81], [2.03, 4.04, 7.85], [-2.03, 6.15, 9.15], [2.03, 2.21, 9.39], [4.06, 4.18, 9.64], [-4.06, 6.29, 10.85], [-2.03, 7.9, 10.89], [2.03, 5.57, 12.14], [4.06, 4.13, 12.17], [2.03, 2.68, 12.19], [-4.06, 6.32, 13.45], [-2.03, 7.95, 13.51], [4.06, 4.07, 14.76], [-2.03, 6.08, 14.97], [2.03, 2.12, 15.19], [2.03, 4.2, 16.43], [4.06, 5.84, 16.5], [-2.02, 9.37, 17.66], [2.0, 2.04, 17.62], [-2.04, 6.52, 17.84], [2.1, 4.17, 19.03], [4.09, 5.71, 19.07], [1.81, 1.9, 19.97], [-1.91, 9.45, 20.52], [-2.19, 6.19, 20.59], [-3.41, 7.46, 22.24], [2.01, 3.76, 21.56], [4.06, 7.65, 6.65], [-0.01, 0.29, 6.66], [-0.01, 4.88, 6.8], [-0.0, 2.49, 7.81], [-2.04, 4.04, 7.85], [-0.0, 0.19, 9.15], [-2.03, 2.21, 9.39], [-0.0, 4.18, 9.64], [4.06, 6.29, 10.85], [-0.0, 1.93, 10.89], [-2.03, 5.57, 12.14], [-0.0, 4.13, 12.17], [-2.03, 2.68, 12.19], [4.06, 6.32, 13.45], [-0.0, 1.99, 13.51], [-0.0, 4.07, 14.76], [-0.0, 0.11, 14.97], [-2.03, 2.12, 15.19], [-2.03, 4.2, 16.43], [-0.0, 5.84, 16.5], [-0.02, 3.51, 17.86], [-2.04, 2.03, 17.82], [0.01, 0.59, 17.85], [-2.07, 4.16, 19.14], [-0.04, 5.81, 19.28], [-1.83, 1.98, 20.38], [-0.38, 4.45, 21.58], [-0.02, 11.88, 20.66], [0.17, 2.04, 21.7], [-3.22, 4.12, 21.45], [2.63, 4.51, 33.37], [1.11, 6.01, 33.67], [-0.3, 10.37, 33.33], [1.15, 2.98, 31.62], [2.7, 4.45, 31.38], [-1.88, 8.95, 31.5], [-0.36, 4.46, 29.58], [1.17, 2.97, 29.5], [2.7, 4.46, 29.31], [1.16, 5.97, 27.68], [-0.39, 4.49, 27.52], [4.18, 5.98, 27.43], [2.72, 4.54, 25.51], [1.13, 6.0, 25.61], [-0.38, 10.44, 25.43], [1.13, 3.0, 23.85], [2.78, 4.35, 23.44], [-1.7, 8.99, 23.59], [-0.42, 1.52, 33.37], [-1.93, 3.03, 33.67], [-3.35, 7.39, 33.33], [4.2, 5.97, 31.62], [-0.35, 1.47, 31.38], [-4.93, 5.96, 31.5], [2.69, 7.44, 29.58], [4.22, 5.95, 29.5], [-0.35, 1.48, 29.31], [-1.87, 2.96, 27.7], [2.65, 7.49, 27.47], [1.14, 2.97, 27.42], [-0.44, 1.44, 25.58], [-1.94, 2.98, 25.65], [-3.33, 7.36, 25.34], [4.29, 5.87, 23.56], [-0.33, 1.42, 23.53], [-4.99, 5.76, 23.57], [-0.42, 7.49, 33.37], [-1.93, 8.99, 33.67], [2.75, 7.39, 33.33], [-1.89, 5.97, 31.62], [-0.35, 7.43, 31.38], [1.16, 5.96, 31.5], [-3.41, 7.44, 29.58], [-1.88, 5.95, 29.5], [-0.35, 7.44, 29.31], [-1.87, 8.93, 27.71], [-3.44, 7.48, 27.47], [1.14, 8.93, 27.43], [-0.44, 7.44, 25.61], [-1.95, 8.96, 25.66], [2.79, 7.34, 25.35], [-1.78, 5.82, 23.48], [-0.29, 7.37, 23.59], [1.25, 5.77, 23.52], [-3.46, 4.51, 33.37], [-4.98, 6.01, 33.67], [-0.3, 4.41, 33.33], [1.15, 8.95, 31.62], [-3.39, 4.45, 31.38], [-1.88, 2.98, 31.5], [-0.36, 10.43, 29.58], [1.17, 8.94, 29.5], [-3.4, 4.46, 29.31], [-4.92, 5.96, 27.7], [-0.39, 10.46, 27.53], [-1.91, 5.98, 27.43], [-3.38, 4.53, 25.53], [-4.95, 5.99, 25.64], [-0.36, 4.48, 25.41], [1.13, 8.97, 23.81], [-3.4, 4.39, 23.48], [-1.77, 2.97, 23.59]], "relaxed_positions_A": [[-0.01, 7.65, 6.65], [2.02, 6.26, 6.66], [-4.07, 4.88, 6.8], [2.03, 8.46, 7.81], [-0.0, 10.0, 7.85], [2.03, 6.15, 9.15], [-0.0, 8.17, 9.39], [-4.07, 4.18, 9.64], [-0.0, 6.29, 10.85], [2.03, 7.9, 10.89], [0.0, 11.54, 12.14], [-4.06, 4.13, 12.17], [0.0, 8.65, 12.19], [0.0, 6.32, 13.45], [2.03, 7.95, 13.51], [-4.06, 4.07, 14.76], [2.03, 6.08, 14.97], [0.0, 8.09, 15.19], [0.0, 10.17, 16.43], [-4.06, 5.84, 16.5], [2.04, 9.48, 17.6], [0.04, 7.97, 17.79], [2.01, 6.47, 17.88], [-0.06, 10.13, 19.05], [-4.1, 5.62, 19.11], [-0.12, 7.34, 21.84], [1.56, 8.6, 20.03], [2.14, 5.95, 20.71], [2.46, 7.71, 22.16], [0.15, 9.8, 21.81], [-4.07, 7.65, 6.65], [-2.04, 6.26, 6.66], [4.06, 4.88, 6.8], [-2.04, 8.46, 7.81], [2.03, 4.04, 7.85], [-2.03, 6.15, 9.15], [2.03, 2.21, 9.39], [4.06, 4.18, 9.64], [-4.06, 6.29, 10.85], [-2.03, 7.9, 10.89], [2.03, 5.57, 12.14], [4.06, 4.13, 12.17], [2.03, 2.68, 12.19], [-4.06, 6.32, 13.45], [-2.03, 7.95, 13.51], [4.06, 4.07, 14.76], [-2.03, 6.08, 14.97], [2.03, 2.12, 15.19], [2.03, 4.2, 16.43], [4.06, 5.84, 16.5], [-2.03, 9.38, 17.73], [1.98, 2.05, 17.65], [-2.03, 6.51, 17.87], [2.09, 4.17, 19.1], [4.09, 5.75, 19.07], [1.79, 1.92, 20.05], [-1.94, 9.5, 20.64], [-2.19, 6.21, 20.68], [-3.45, 7.47, 22.32], [1.95, 3.78, 21.68], [4.06, 7.65, 6.65], [-0.01, 0.29, 6.66], [-0.01, 4.88, 6.8], [-0.0, 2.49, 7.81], [-2.04, 4.04, 7.85], [-0.0, 0.19, 9.15], [-2.03, 2.21, 9.39], [-0.0, 4.18, 9.64], [4.06, 6.29, 10.85], [-0.0, 1.93, 10.89], [-2.03, 5.57, 12.14], [0.0, 4.13, 12.17], [-2.03, 2.68, 12.19], [4.06, 6.32, 13.45], [0.0, 1.99, 13.51], [0.0, 4.07, 14.76], [0.0, 0.11, 14.97], [-2.03, 2.12, 15.19], [-2.03, 4.2, 16.43], [0.0, 5.84, 16.5], [-0.03, 3.58, 17.9], [-2.03, 2.05, 17.84], [0.01, 0.57, 17.85], [-2.09, 4.15, 19.24], [-0.04, 5.83, 19.35], [-1.86, 1.98, 20.47], [-0.45, 4.46, 21.75], [-0.04, 11.88, 20.74], [0.14, 2.03, 21.84], [-3.29, 4.18, 21.61], [2.63, 4.48, 33.55], [1.11, 5.99, 33.85], [-0.3, 10.35, 33.51], [1.16, 2.96, 31.8], [2.7, 4.43, 31.56], [-1.88, 8.92, 31.68], [-0.36, 4.43, 29.76], [1.17, 2.95, 29.68], [2.7, 4.44, 29.49], [1.16, 5.93, 27.84], [-0.35, 4.44, 27.7], [4.21, 5.92, 27.6], [2.78, 4.51, 25.7], [1.16, 5.94, 25.76], [-0.42, 10.46, 25.59], [1.14, 2.96, 24.03], [2.76, 4.4, 23.61], [-1.81, 9.05, 23.72], [-0.42, 1.5, 33.55], [-1.93, 3.0, 33.85], [-3.34, 7.37, 33.51], [4.2, 5.94, 31.8], [-0.34, 1.44, 31.56], [-4.93, 5.94, 31.68], [2.69, 7.42, 29.76], [4.22, 5.93, 29.68], [-0.35, 1.45, 29.49], [-1.88, 2.95, 27.85], [2.69, 7.42, 27.68], [1.19, 2.95, 27.57], [-0.43, 1.38, 25.77], [-1.89, 2.95, 25.8], [-3.35, 7.37, 25.52], [4.24, 5.96, 23.74], [-0.34, 1.41, 23.72], [-5.0, 5.77, 23.71], [-0.42, 7.46, 33.55], [-1.93, 8.97, 33.85], [2.75, 7.37, 33.51], [-1.89, 5.94, 31.8], [-0.34, 7.41, 31.56], [1.17, 5.94, 31.68], [-3.4, 7.42, 29.76], [-1.87, 5.93, 29.68], [-0.35, 7.42, 29.49], [-1.87, 8.91, 27.86], [-3.4, 7.43, 27.66], [1.17, 8.91, 27.57], [-0.42, 7.37, 25.82], [-1.89, 8.91, 25.78], [2.78, 7.33, 25.57], [-1.82, 5.86, 23.7], [-0.32, 7.4, 23.8], [1.27, 5.8, 23.69], [-3.46, 4.48, 33.55], [-4.98, 5.99, 33.85], [-0.3, 4.38, 33.51], [1.16, 8.92, 31.8], [-3.39, 4.43, 31.56], [-1.88, 2.96, 31.68], [-0.36, 10.4, 29.76], [1.17, 8.91, 29.68], [-3.39, 4.44, 29.49], [-4.92, 5.93, 27.86], [-0.36, 10.41, 27.69], [-1.88, 5.94, 27.61], [-3.34, 4.51, 25.76], [-4.92, 5.94, 25.79], [-0.39, 4.49, 25.6], [1.16, 8.92, 23.99], [-3.38, 4.41, 23.71], [-1.85, 2.94, 23.75]], "largest_force_eV_per_A": 0.058}, "notes_on_the_results": {"warnings": ["The joined cell has rearranged, moving an atom of Al in CuAl by 1.6 Å, and another search could end elsewhere.", "The crystals have begun to react or mix, and the values include that. These atoms have lost at least half of their shortest bonds to their own crystal, and are bonded to the other: 1 Al of CuAl (from Cu to N)."]}, "run_times": ["structure search with the learned potential PET-MAD and D3 (162 atoms): 356 s on 16 vCPUs (AMD EPYC).", "r²SCAN+rVV10 relaxation of a slab in our DFT code, 7 runs (72 to 162 atoms): 82 to 969 s each on 16 vCPUs (AMD EPYC).", "r²SCAN+rVV10 single point of a slab in our DFT code, 7 runs (72 to 162 atoms): 69 to 466 s each on 16 vCPUs (AMD EPYC)."]}